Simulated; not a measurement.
{"formula": "VCuGaAl", "space_group": "Pmmm", "property": "relaxed structure and formation energy", "method": {"name": "r²SCAN", "program": "dft", "known_error": "On alloys and other crystals with few anions or none in our tests, it missed measured formation enthalpies by 0.05 eV per atom and volumes by 1.5% on average. Its competing phases and elements may have used any of our builds. Put on one zero, their energies agreed within 0.13 meV per atom in nine of ten, but about one magnetic run in fifty ended in another state."}, "notes": ["A learned potential took the relaxation's first steps, and DFT finished it. No distortion of lower symmetry was looked for, except any that an order of spins or orbitals brings, so the crystal may be unstable against one.", "The hull is built from a list of measured and predicted phases of these elements, in the same method. Most of those were relaxed by a learned potential and then loosely by DFT, which in a few left the potential's cell as it was.", "In our tests the cohesive energies of 22 transition metals missed by 0.4 eV per atom on average, and a compound carries its elements' errors in proportion.", "The states at the Fermi level are averaged over about 0.1 eV.", "The formation energy is relative to bcc V, fcc Cu, α-Ga and fcc Al.", "Our list of phases has no other structure of this formula, so none was compared."], "structure": {"cell": {"a": 3.615, "b": 3.812, "c": 3.872}, "sites": [["V", "1a", 0, 0, 0], ["Cu", "1g", 0, 0.5, 0.5], ["Ga", "1f", 0.5, 0.5, 0], ["Al", "1d", 0.5, 0, 0.5]], "relaxed_in": "r²SCAN", "before_relaxation": {"source": "a calculated one from the Alexandria database", "space_group": "Pmmm", "cell": {"a": 3.649, "b": 3.847, "c": 3.908}, "sites": [["V", "1a", 0, 0, 0], ["Cu", "1g", 0, 0.5, 0.5], ["Ga", "1f", 0.5, 0.5, 0], ["Al", "1d", 0.5, 0, 0.5]]}}, "values": {"formation_energy_eV_per_atom": -0.263, "energy_above_hull_meV_per_atom": 25, "cohesive_energy_eV_per_atom": 4.01, "band_gap_eV": 0.0, "states_at_fermi_level_per_eV_per_atom": 0.29, "unenhanced_sommerfeld_coefficient_mJ_per_K2_per_mol_of_atoms": 0.68, "density_g_per_cm3": 6.57, "volume_Å3_per_atom": 13.34, "magnetic_order": "none", "dimensions_of_bonding": 3, "is_polar": false, "nearest_neighbours_Å": {"Cu–Al": 2.63, "V–Ga": 2.63}, "neighbours": {"V": "4 Ga at 2.63 Å, 4 Al at 2.65 Å and 4 Cu at 2.72 Å [cuboctahedron]", "Cu": "4 Al at 2.63 Å, 4 Ga at 2.65 Å and 4 V at 2.72 Å [cuboctahedron]", "Ga": "4 V at 2.63 Å, 4 Cu at 2.65 Å and 4 Al at 2.72 Å [cuboctahedron]", "Al": "4 Cu at 2.63 Å, 4 V at 2.65 Å and 4 Ga at 2.72 Å [cuboctahedron]"}, "shortest_distances_of_other_pairs_Å": {"V–V": 3.62, "Cu–Cu": 3.62, "Ga–Ga": 3.62, "Al–Al": 3.62}, "lowest_mixture_of_other_formulas": [{"formula": "VCuAl2", "space_group": "P4/mmm", "share_of_atoms": 0.357, "formation_energy_eV_per_atom": -0.308, "structure_is_from": "Alexandria"}, {"formula": "Cu9Al4", "space_group": "P-43m", "share_of_atoms": 0.232, "formation_energy_eV_per_atom": -0.23, "structure_is_from": "the Materials Project"}, {"formula": "V2Ga5", "space_group": "P4/mbm", "share_of_atoms": 0.208, "formation_energy_eV_per_atom": -0.305, "structure_is_from": "the Materials Project"}, {"formula": "VGa", "space_group": "P4/mmm", "share_of_atoms": 0.202, "formation_energy_eV_per_atom": -0.301, "structure_is_by_analogy": true}], "energy_above_that_mixture_meV_per_atom": 25}, "notes_on_the_results": {"notes": ["No lower state came from starting with parallel or opposed spins. The first, coarse run had moments, which died in the relaxation."]}, "run_times": {"relaxation_and_ground_state": ["The learned potential PET-OMat, first guess at the structure, which DFT may not use (4 atoms): 12 s on 4 vCPUs (AMD EPYC).", "r²SCAN single point, 12 runs: from 6 s (4 atoms, 588 k-points, light settings) to 22 s (8 atoms, 294 k-points, spin-polarised, light settings) on 4 vCPUs (AMD EPYC), summing to 2.1 min.", "r²SCAN relaxation, 3 runs (4 atoms, 5 steps): from 10 s (686 k-points, spin-polarised) to 14 s (3,744 k-points) on 16 vCPUs (AMD EPYC), summing to 34 s.", "r²SCAN single point with band energies (4 atoms, 784 k-points, bands at 615 k-points): 11 s on 4 vCPUs (AMD EPYC).", "Together these used 19 vCPU-minutes."]}}